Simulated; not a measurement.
{"formula": "Hf6NiAl2", "space_group": "P-62m", "property": "plasma frequency and Fermi velocity", "method": {"name": "r²SCAN", "program": "The DFT code and BoltzTraP2 26.3.1", "known_error": "In our tests on 28 metals, its plasma frequencies missed the measured ones by 13% in the median and were mostly too high, most of all in the magnets Fe and FeSn, at 1.7 and 2.6 times the measured."}, "notes": ["BoltzTraP2 interpolated the bands from 285 irreducible k-points. The sums over the Fermi surface are at 300 K, without spin–orbit coupling. The plasma frequency is Drude's, unscreened. All electrons are taken to have one mean free path λ, which isn't calculated. Correlations that make electrons heavier are left out."], "structure": {"cell": {"a": 7.816, "c": 3.312}, "sites": [["Hf", "3f", 0.3994, 0, 0], ["Hf", "3g", 0.7466, 0, 0.5], ["Ni", "1a", 0, 0, 0], ["Al", "2d", "1/3", "2/3", 0.5]], "relaxed_in": "r²SCAN", "starting_structure": "a calculated one from the Materials Project"}, "values": {"plasma_frequency_eV": 3.86, "rms_fermi_velocity_1e5_m_per_s": 3.78, "resistivity_times_mean_free_path_1e-16_ohm_m2": 13.5, "lowest_plasma_frequency_eV": 1.9, "highest_plasma_frequency_eV": 6.12, "resistivity_times_mean_free_path_along_best_axis_1e-16_ohm_m2": 5.7, "resistivity_times_mean_free_path_along_worst_axis_1e-16_ohm_m2": 42.1}, "ground_state": {"method": "r²SCAN", "program": "dft", "energy_above_hull_meV_per_atom": 0, "magnetic_order": "none"}, "notes_on_the_results": {"notes": ["The plasma frequency is 1.90 eV in the ab plane and 6.12 along c, with a root mean square of 3.86. On their own k-mesh, these sums have 0.77 states per eV and atom at the Fermi level.", "The resistivity times λ is 42.1 × 10⁻¹⁶ Ω m² in the ab plane and 5.70 along c, with a harmonic mean of 13.5."]}, "run_times": {"this_property": ["r²SCAN single point with band energies (9 atoms, 300 k-points, bands at 56 k-points): 29 s on 4 vCPUs (AMD EPYC).", "r²SCAN single point with band energies, 4 runs (9 atoms, 300 k-points): from 14 s (bands at 132 k-points) to 33 s (bands at 320 k-points) on 16 vCPUs (AMD EPYC), summing to 1.7 min.", "BoltzTraP2, band interpolation and Boltzmann transport, 3 runs (9 atoms, 9 bands): from 3 s (56 irreducible k-points) to 6 s (285 irreducible k-points) on 4 vCPUs (AMD EPYC), summing to 12 s.", "Together these used 29 vCPU-minutes."]}}